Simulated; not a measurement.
{"formula": "HfZrV4", "space_group": "F222", "property": "plasma frequency and Fermi velocity", "method": {"name": "r²SCAN", "program": "The DFT code and BoltzTraP2 26.3.1", "known_error": "In our tests on 28 metals, its plasma frequencies missed the measured ones by 13% in the median and were mostly too high, most of all in the magnets Fe and FeSn, at 1.7 and 2.6 times the measured."}, "notes": ["BoltzTraP2 interpolated the bands from 3070 irreducible k-points. The sums over the Fermi surface are at 300 K, without spin–orbit coupling. The plasma frequency is Drude's, unscreened. All electrons are taken to have one mean free path λ, which isn't calculated. Correlations that make electrons heavier are left out.", "These are the figures of the magnetic order that is given, and can change much with that order.", "The remaining notes are on the crystal's structure and ground state.", "r²SCAN can give a metal moments that are too large, or that the real one lacks, and can choose the wrong order."], "caution": "The crystal's structure or ground state is in some doubt; see the notes after the results.", "structure": {"cell": {"a": 6.838, "b": 7.723, "c": 7.737}, "sites": [["Hf", "4a", 0, 0, 0], ["Zr", "4c", 0.25, 0.25, 0.25], ["V", "16k", 0.125, 0.128, 0.6223]], "relaxed_in": "r²SCAN", "starting_structure": "a calculated one from the Materials Project"}, "values": {"plasma_frequency_eV": 1.42, "rms_fermi_velocity_1e5_m_per_s": 1.15, "resistivity_times_mean_free_path_1e-16_ohm_m2": 32.1, "lowest_plasma_frequency_eV": 1.09, "highest_plasma_frequency_eV": 1.91, "resistivity_times_mean_free_path_along_best_axis_1e-16_ohm_m2": 19.3, "resistivity_times_mean_free_path_along_worst_axis_1e-16_ohm_m2": 48.0}, "ground_state": {"method": "r²SCAN", "program": "dft", "energy_above_hull_meV_per_atom": 49, "magnetic_order": "antiferromagnetic"}, "notes_on_the_results": {"notes": ["The plasma frequency is 1.91 eV along a, 1.11 along c and 1.09 along b, with a root mean square of 1.42. On their own k-mesh, these sums have 1.00 states per eV and atom at the Fermi level.", "The resistivity times λ is 19.3 × 10⁻¹⁶ Ω m² along a, 48.0 along c and 48.0 along b, with a harmonic mean of 32.1.", "The remaining notes are on the crystal's structure and ground state.", "The crystal's structure is within 0.1 Å of space group I-4m2.", "The crystal's relaxation began in space group F-43m with 6 atoms in the primitive cell, and didn't keep that symmetry.", "Against the structure on which the magnetic orders were first compared, the lowest one's relaxation strains the crystal by up to 8.1%."]}, "run_times": {"this_property": ["r²SCAN single point with band energies, 14 runs (12 atoms, 500 k-points, spin-polarised): from 46 s (bands at 75 k-points) to 1.9 min (bands at 614 k-points) on 16 vCPUs (AMD EPYC), summing to 22 min.", "BoltzTraP2, band interpolation and Boltzmann transport, 5 runs (12 atoms): from 5 s (22 bands, 75 irreducible k-points) to 71 s (24 bands, 3,070 irreducible k-points) on 4 vCPUs (AMD EPYC), summing to 98 s.", "Together these used 5.9 vCPU-hours."]}}